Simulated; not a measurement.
{"formula": "ZnIn2TeS3", "space_group": "P1", "property": "piezoelectric response", "method": {"name": "r²SCAN+rVV10, from the Berry phases and stresses of strained cells, the Born charges and the vibrations at Γ, at 0 K, with the response to a field in r²SCAN", "program": "dft", "known_error": "In our tests of r²SCAN on three crystals like wurtzite, d₃₃ was 2 to 20% from the measured one, and a soft crystal's coefficients, or those whose electrons' and atoms' parts largely cancel, can be much further off."}, "notes": ["The coefficients are the independent ones of one domain, in Voigt's notation, with x along a and y in the plane of a and b. e is for a held strain, and d for a free crystal. Both change sign in the inverted crystal.", "The values leave out spin–orbit coupling.", "The remaining notes are on the crystal's structure and ground state.", "The gap in r²SCAN+rVV10 is typically 20 to 30% too narrow, by our tests."], "values": {"largest_longitudinal_e_C_per_m2": 0.43, "largest_longitudinal_d_pC_per_N": 6.7, "largest_shear_d_pC_per_N": 11.7, "size_of_hydrostatic_d_pC_per_N": 1.0, "largest_longitudinal_g_mV_m_per_N": 77.0, "largest_thickness_coupling_k2_percent": 2.4, "largest_shear_thickness_coupling_k2_percent": 3.2, "largest_clamped_film_e31f_C_per_m2": 0.29, "largest_harvesting_figure_GPa": 0.9, "e_C_per_m2": {"e11": -0.07, "e12": -0.05, "e13": -0.04, "e14": 0.17, "e15": -0.03, "e16": -0.01, "e21": -0.08, "e22": -0.07, "e23": -0.06, "e24": 0.11, "e25": 0.2, "e26": -0.02, "e31": -0.01, "e32": 0.07, "e33": 0.05, "e34": -0.05, "e35": -0.06, "e36": 0.27}, "d_pC_per_N": {"d11": -2.8, "d12": 1.2, "d13": 0.9, "d14": 6.3, "d15": -0.9, "d16": -0.5, "d21": -0.8, "d22": -1.1, "d23": 1.4, "d24": 4.5, "d25": 7.6, "d26": -1.2, "d31": -3.0, "d32": 1.8, "d33": 0.7, "d34": -1.9, "d35": -3.3, "d36": 8.8}}, "structure": {"cell": {"a": 5.636, "b": 5.672, "c": 6.837, "alpha": 112.42, "beta": 112.2, "gamma": 91.64}, "sites": [["Zn", "1a", 0, 0, 0], ["In", "1a", 0.5124, 0.4818, 0.9941], ["In", "1a", 0.7378, 0.2176, 0.4791], ["Te", "1a", 0.1402, 0.6466, 0.703], ["S", "1a", 0.3581, 0.3534, 0.2422], ["S", "1a", 0.6344, 0.0946, 0.7533], ["S", "1a", 0.8934, 0.8575, 0.2417]], "relaxed_in": "r²SCAN+rVV10", "starting_structure": "a calculated one from the Open Quantum Materials Database"}, "ground_state": {"method": "r²SCAN+rVV10", "program": "dft", "energy_above_hull_meV_per_atom": 46, "magnetic_order": "none"}, "notes_on_the_results": {"notes": ["Elastic constants, with the atoms free and no field: C₁₁ = 52.7, C₁₂ = 35.3, C₁₃ = 32.1, C₂₂ = 55.5, C₂₃ = 32.1, C₃₃ = 58.2, C₄₄ = 29.0, C₅₅ = 28.3 and C₆₆ = 31.9 GPa, among others.", "The longitudinal e is largest in size along (x, y, z) = (−0.50, −0.63, 0.59), at +0.43 C/m². Of that, −0.55 comes from the electrons with the atoms held, and +0.98 from the atoms' shifts, to which the vibration at 278 cm⁻¹ (78% S and 15% In, by kinetic energy) gives +0.61.", "A plate's most nearly longitudinal thickness vibration has a coupling k² of up to 2.4%, with the plate's normal along (x, y, z) = (−0.49, −0.64, 0.59). Along it, the static permittivity with the cell held is 9.4, and the stiffness against stretching is 90 GPa. A shear thickness vibration's k² is up to 3.2%, with the normal along (x, y, z) = (0.16, −0.68, 0.72). Its motion is along (x, y, z) = (0.98, 0.00, −0.19), with an e of 0.27 C/m² in size and a stiffness at zero field of 25.6 GPa. The static permittivity along that normal is 10.0.", "In a film that its substrate holds in the plane, the transverse coefficient e₃₁,f, which is the charge on its faces for a stretch in the plane, is up to 0.29 C/m² in size, with the film's normal along (x, y, z) = (0.04, 0.00, 1.00). With that normal, e₃₁,f is +0.29 C/m² for a stretch along (x, y, z) = (0.65, 0.76, −0.03), against −0.27 for one across that. Of the +0.29, −0.55 comes from the electrons with the atoms held, and +0.84 from the atoms' shifts. The harvesting figure e₃₁,f²/ε is up to 0.90 GPa, with the normal along (x, y, z) = (0.05, −0.03, 1.00), where the film's relative permittivity is 10.4.", "In size, the largest longitudinal d is 6.7 pC/N, along (x, y, z) = (−0.50, −0.65, 0.58). The largest voltage coefficient g of a plate with electrodes on its faces, which is d over the free crystal's permittivity, both along its normal, is 77.0 mV m/N, along (x, y, z) = (−0.51, −0.65, 0.57). The largest shear coefficient of any cut is 11.7 pC/N in size, with the field along (x, y, z) = (0.17, −0.64, 0.75), and the shear in a plane that contains the field. The hydrostatic coefficient, which is the polarisation that an equal pressure on all sides gives, is 1.0 pC/N in size."]}, "run_times": {"this_property": ["r²SCAN+rVV10 finite-difference Γ-point phonons with their ground state (7 atoms, 96 k-points): 99 s on 16 vCPUs (AMD EPYC).", "r²SCAN DFPT permittivity and Born charges with their ground state (7 atoms, 96 k-points, 294-point k-mesh for the density and further k-points of its own for the field's response): 72 s on 16 vCPUs (AMD EPYC).", "r²SCAN+rVV10 single point with Berry-phase polarisation, 13 runs (7 atoms, 180 k-points): 6 to 21 s each on 16 vCPUs, summing to 2.4 min.", "Together these used 84 vCPU-minutes."]}}